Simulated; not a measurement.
{"formula": "Sr3CrP3", "space_group": "Cmce", "property": "Bader charges", "method": {"name": "r²SCAN+rVV10, with Bader's analysis of the density", "program": "our DFT code", "known_error": "In our tests on over 100 crystals, our DFT code's and VASP's mean charges of an element differed by 0.01 e in the median, and by about 0.3 e at most, in perchlorates, where our DFT code's match a calculation with all the electrons."}, "notes": ["Sites are numbered by element in the order of the structure's list, and are given only where an element's atoms differ by 0.05 e or more.", "A Bader charge is not an oxidation state: in a salt it's usually smaller, and in an alloy it also counts how the atoms share the space.", "Our own script averages the atoms' charges, and gives any maximum of the density on a bond between two like atoms of a non-metal or metalloid to those atoms.", "The remaining notes are on the crystal's structure and ground state.", "r²SCAN puts the magnetic metals Cr, Fe and Co too low in energy beside many of their compounds, so one that has been made can seem unstable, most of all where that element is among its competing phases.", "r²SCAN+rVV10 can choose the wrong magnetic order, or give one to a crystal that really has none."], "caution": "The crystal's structure or ground state is in some doubt; see the notes after the results.", "structure": {"cell": {"a": 18.713, "b": 6.414, "c": 12.326}, "sites": [["Sr", "8f", 0, 0.1627, 0.1576], ["Sr", "16g", 0.1777, 0.1861, 0.8688], ["Cr", "8d", 0.4195, 0, 0], ["P", "8f", 0, 0.2099, 0.4038], ["P", "16g", 0.1567, 0.1935, 0.6177]], "relaxed_in": "r²SCAN+rVV10", "starting_structure": "a calculated one from the Alexandria database"}, "values": {"mean_charges_e": {"Sr": 1.42, "Cr": 0.9, "P": -1.72}, "charges_of_unlike_sites_e": {"P1": -1.6, "P2": -1.78}, "mean_basin_volumes_Å3": {"Sr": 20.4, "Cr": 12.2, "P": 37.2}}, "ground_state": {"method": "r²SCAN+rVV10", "program": "our DFT code", "energy_above_hull_meV_per_atom": 23, "magnetic_order": "ferromagnetic"}, "notes_on_the_results": {"notes": ["The remaining notes are on the crystal's structure and ground state.", "Calculated moments can open a gap as narrow as this crystal's in one that is really a metal, as r²SCAN's do in TaSe₂, though a real gap may also be wider."]}, "run_times": {"this_property": ["Our DFT code, r²SCAN+rVV10 single point with Bader charges (28 atoms, 48 k-points, spin-polarised): 82 s on 16 vCPUs (Intel Xeon)."]}}